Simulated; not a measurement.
{"formula": "NbFeSb", "space_group": "F-43m", "property": "the elastic constants, and the bulk, shear and Young's moduli", "method": {"name": "small strains, starting from the crystal as relaxed in r²SCAN+D3", "program": "our DFT code", "run_in": "r²SCAN+D3", "as_run": ["Our DFT code strained the relaxed crystal, in r²SCAN+D3."], "in_general": "The cell is strained slightly along each independent direction, its atoms are relaxed, and the elastic constants are read from the stresses, in the ground state's own method and magnetic order. The moduli are Hill's means for a dense polycrystal at 0 K. They say how a perfect crystal gives at first, and nothing of when it yields or breaks. Our DFT code, VASP or ABINIT gives the forces and stresses, and our own scripts fit the constants to them. Outside our DFT code they also relax the atoms, and they correct VASP's stress for its cutoff."}, "notes": ["Our DFT code strained the relaxed crystal, in r²SCAN+D3."], "structure": {"cell": {"a": 5.897}, "sites": [["Nb", "4a", 0, 0, 0], ["Fe", "4c", 0.25, 0.25, 0.25], ["Sb", "4b", 0.5, 0.5, 0.5]], "relaxed_in": "r²SCAN+D3", "starting_structure": "a calculated one from the Materials Project"}, "values": {"bulk_modulus_in_GPa": 185, "shear_modulus_in_GPa": 93, "Young's_modulus_in_GPa": 238}, "notes_on_the_results": {"notes": ["Elastic constants in GPa (atoms relaxed under strains of about 1%): C₁₁ = 355, C₁₂ = 101, C₄₄ = 74.9.", "A polycrystal, by Hill's mean: bulk modulus 185 GPa, shear modulus 92.7 GPa, Young's modulus 238 GPa, Poisson's ratio 0.29."]}, "run_times": {"this_calculation": ["Our DFT code, r²SCAN+D3 relaxation in a fixed cell for the elastic constants, 2 runs (3 atoms, 1,024 k-points, 3 steps): 13 to 21 s each on 4 vCPUs."]}}